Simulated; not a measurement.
{"material": "HfO2 with Ta on 6.25% of the cation sites and N on 3.12% of the anion sites, stress-free", "series": ["Fluorite oxides with 2 Ta on cation sites and 2 N on anion sites, in a cell of 32 formula units, stress-free: the host changes", "HfO2 with 2 X on cation sites and 2 N on anion sites, in a cell of 32 formula units, stress-free: the element X changes", "HfO2 with n Ta on cation sites and n N on anion sites, in a cell of 32 formula units, stress-free: the number n changes"], "method": "Plane-wave PAW DFT in our DFT code, with static nuclei, in a neutral periodic cell of 32 formula units, Hf30Ta2O62N2. Structures were searched with the learned potential PET-MAD, which also proposed the steps, and relaxed on r²SCAN+rVV10's forces at the k-point (¼, ¼, ¼). Values in r²SCAN, PBEsol and LDA are each relaxed again in that functional, on its own lattice, and HSE06's are single points on the r²SCAN+rVV10 structures. Energies, gaps and charges are taken on four k-points that include Γ, after a search for lower electronic states, which also tries spin in the main method, and in the others if the gap is narrow. A gap is between the last filled and the first empty level there, a defect's included. The smooth cutoff is centred at 570 eV, or 510 eV in HSE06. The cell's edges are free and its angles held, but for the monoclinic phase's own. The polar phase's long axis is a, its polar and spacer layers alternate along b, and its polar axis is c. Space groups are those of the pure oxides. Each phase was tested for a plateau by relaxing its atoms further, towards 0.001 eV/Å, and then its cell if they moved, and any fall of over 0.5 meV per formula unit was kept. The cations are in one fixed quasi-random arrangement. Coordinations are Hoppe's effective ones, with their weighted bond lengths. PET-MAD tried each compensating vacancy or guest anion on each site in turn, separately in each stress-free phase. The search for the tetragonal phase leans against forms in which Hf and Zr lose their eighth bond, and of two searches for a sevenfold phase, one that keeps it whole is preferred to one that half collapses. Two cells' levels are lined up by the mean electrostatic potential at their O atoms. There is no vibrational, surface or interface energy.", "known_errors": ["The checks against measurements give mean differences, for r²SCAN+rVV10 unless another method is named. Our marks were set beforehand. A value's is in brackets, and changes between compositions or stresses have to be within 50% of their size, with 80% going the right way.", "The polar phase's lattice constants, against measured ones of HfO2 with Ce, Y or Zr and of ZrO2: 0.6% off on 16 values (mark 1%). This met our marks.", "The HSE06 gap, against a film of Hf0.5Zr0.5O2: 6% too high on 1 value (mark 10%). This met our marks.", "The tetragonal phase's energy over the monoclinic's at 0 K, against the heats of that change in hot HfO2 and ZrO2: 28% too high on 2 values (mark 30%); the change is 98% off. This missed our marks.", "Whether the dopants with which one lab found a high remanent polarisation (Y, La, Sr, Ba, Nd, Sm and Er) favour polar over monoclinic HfO2, at 6.25%, more than those with a low one (Al, Ga, In, Mg, Co and Ni): 42 of 42 pairs go the right way. This met our marks. The order within either group wasn't tested.", "Which way HfO2's phases move with more Y, Sr, Ba, Mg or Ce, against experiment: 5 of 6 go the right way. This met our marks. The wrong one is Mg's.", "Other dopants weren't checked, nor the effects of vacancies or strain.", "VASP's r²SCAN+rVV10 differs by 6% on 23 energies (of 36 meV per formula unit on average).", "In undoped crystals, on 33 energies (of 47 meV per formula unit on average), the differences from the RPA are 6% for r²SCAN+rVV10, 33% for r²SCAN, 13% for PBEsol, 35% for LDA and 50% for HSE06.", "A doped cell's stress-free phases are searched twice, the second time harder. So a lower form may remain.", "Another quasi-random arrangement of the dopants changed 84 energies between phases by 24% on average, and 28 meV per formula unit at most."], "doubts": ["Some of these results are doubtful; see the notes after them."], "energy_over_the_polar_phase_meV_per_formula_unit": {"monoclinic (P2₁/c)": {"r²SCAN+rVV10": -52.9, "r²SCAN": -70.2, "PBEsol": -69.3, "LDA": -58.9, "HSE06": -78.2, "methods_agree_on_the_sign": "yes"}, "antipolar orthorhombic (Pbca)": {"r²SCAN+rVV10": -18.4, "r²SCAN": -14.4, "PBEsol": -16.2, "LDA": -18.3, "HSE06": -12.4, "methods_agree_on_the_sign": "yes"}, "tetragonal (P4₂/nmc)": {"r²SCAN+rVV10": 69.1, "r²SCAN": 63.3, "PBEsol": 62.5, "LDA": 65.0, "HSE06": 59.7, "methods_agree_on_the_sign": "yes"}, "non-polar orthorhombic (Pbcn)": {"r²SCAN+rVV10": 53.9, "r²SCAN": 8.8, "PBEsol": 54.6, "LDA": 114.2, "HSE06": -13.8, "methods_agree_on_the_sign": "no"}}, "lowest_of_these": {"r²SCAN+rVV10": "monoclinic", "r²SCAN": "monoclinic", "PBEsol": "monoclinic", "LDA": "monoclinic", "HSE06": "monoclinic"}, "r²SCAN+rVV10_over_the_polar_phase_in_two_other_quasi_random_arrangements_searched_once_meV_per_formula_unit": [{"monoclinic": -52.9, "antipolar": -21.2, "tetragonal": 87.5, "Pbcn": 59.4}, {"monoclinic": -51.3, "antipolar": -16.3, "tetragonal": 78.1, "Pbcn": 55.0}], "changes": {"from": "HfO2, stress-free", "the monoclinic (P2₁/c) phase's energy over the polar phase's, in meV per formula unit": {"r²SCAN+rVV10": -8.7, "r²SCAN": -8.5, "PBEsol": -8.5, "LDA": -9.3, "HSE06": -8.9, "methods_agree_on_the_sign": "yes"}, "the antipolar orthorhombic (Pbca) phase's energy over the polar phase's, in meV per formula unit": {"r²SCAN+rVV10": 1.4, "r²SCAN": 1.6, "PBEsol": 0.5, "LDA": 0.3, "HSE06": 1.0, "methods_agree_on_the_sign": "too close to tell"}, "the tetragonal (P4₂/nmc) phase's energy over the polar phase's, in meV per formula unit": {"r²SCAN+rVV10": -12.2, "r²SCAN": -19.4, "PBEsol": -12.8, "LDA": -3.3, "HSE06": -17.5, "methods_agree_on_the_sign": "yes"}, "the non-polar orthorhombic (Pbcn) phase's energy over the polar phase's, in meV per formula unit": {"r²SCAN+rVV10": -12.0, "r²SCAN": -11.6, "PBEsol": -8.0, "LDA": -8.8, "HSE06": -9.7, "methods_agree_on_the_sign": "yes"}, "the polar phase's gap, in eV": {"r²SCAN+rVV10": -0.97, "r²SCAN": -0.95, "PBEsol": -0.84, "LDA": -0.86, "HSE06": -1.11, "methods_agree_on_the_sign": "yes"}, "the polar phase's last filled and first empty levels, in eV": {"HSE06": [0.56, -0.56]}}, "phases": {"polar orthorhombic (Pca2₁)": {"search": "PET-MAD relaxed 171 starts, of which 171 kept this phase, and r²SCAN+rVV10 refined 18.", "r²SCAN+rVV10": {"a_b_c_A": [5.229, 5.008, 5.042], "volume_per_cation_site_A3": 33.01, "by_element": {"Ta": {"coordination": 6.5, "bond_A": 2.057, "bader_charge_e": 2.96}, "Hf": {"coordination": 6.8, "bond_A": 2.132, "bader_charge_e": 2.73}, "O": {"coordination": 3.4, "bond_A": 2.127, "bader_charge_e": -1.36}, "N": {"coordination": 3.6, "bond_A": 2.095, "bader_charge_e": -1.66}}, "mean_anion_shifts_from_fluorite_A": {"tetragonal_along_a": 0.355, "polar_along_c": 0.283, "antipolar_along_c": 0.283}, "rms_shift_from_the_pure_phase_A": 0.05}, "r²SCAN": {"a_b_c_A": [5.246, 5.02, 5.057]}, "PBEsol": {"a_b_c_A": [5.225, 5.008, 5.04]}, "LDA": {"a_b_c_A": [5.179, 4.968, 4.996]}, "gap_eV": {"r²SCAN+rVV10": 4.01, "r²SCAN": 4.03, "PBEsol": 3.54, "LDA": 3.51, "HSE06": 5.03}, "lowest_sites_found": [{"what": "N", "bonded_sites": ["Hf", "Hf", "Hf", "Ta"], "nearest_dopant_A": 2.1}, {"what": "N", "bonded_sites": ["Hf", "Hf", "Hf", "Ta"], "nearest_dopant_A": 2.1}]}, "monoclinic (P2₁/c)": {"search": "PET-MAD relaxed 171 starts, of which 171 kept this phase, and r²SCAN+rVV10 refined 18.", "r²SCAN+rVV10": {"a_b_c_A": [5.268, 5.085, 5.169], "angles_deg": [90.0, 90.0, 99.4], "volume_per_cation_site_A3": 34.16, "by_element": {"Ta": {"coordination": 6.4, "bond_A": 2.056, "bader_charge_e": 2.95}, "Hf": {"coordination": 6.7, "bond_A": 2.127, "bader_charge_e": 2.72}, "O": {"coordination": 3.4, "bond_A": 2.123, "bader_charge_e": -1.35}, "N": {"coordination": 3.6, "bond_A": 2.114, "bader_charge_e": -1.68}}}, "r²SCAN": {"a_b_c_A": [5.297, 5.106, 5.169], "angles_deg": [90.0, 90.0, 99.5]}, "PBEsol": {"a_b_c_A": [5.273, 5.09, 5.164], "angles_deg": [90.0, 90.0, 99.7]}, "LDA": {"a_b_c_A": [5.219, 5.043, 5.129], "angles_deg": [90.0, 90.0, 99.6]}, "gap_eV": {"r²SCAN+rVV10": 3.96, "r²SCAN": 3.98, "PBEsol": 3.48, "LDA": 3.44, "HSE06": 4.96}, "last_filled_and_first_empty_levels'_shifts_from_the_polar_phase_eV": {"HSE06": [-0.08, -0.15]}, "lowest_sites_found": [{"what": "N", "bonded_sites": ["Hf", "Hf", "Hf", "Ta"], "nearest_dopant_A": 2.1}, {"what": "N", "bonded_sites": ["Hf", "Hf", "Hf", "Ta"], "nearest_dopant_A": 2.1}]}, "antipolar orthorhombic (Pbca)": {"search": "PET-MAD relaxed 171 starts, of which 171 kept this phase, and r²SCAN+rVV10 refined 16.", "r²SCAN+rVV10": {"a_b_c_A": [5.212, 4.985, 5.046], "volume_per_cation_site_A3": 32.78, "by_element": {"Ta": {"coordination": 6.8, "bond_A": 2.066, "bader_charge_e": 2.96}, "Hf": {"coordination": 6.9, "bond_A": 2.135, "bader_charge_e": 2.73}, "N": {"coordination": 3.8, "bond_A": 2.103, "bader_charge_e": -1.66}, "O": {"coordination": 3.4, "bond_A": 2.129, "bader_charge_e": -1.36}}}, "r²SCAN": {"a_b_c_A": [5.222, 4.999, 5.061]}, "PBEsol": {"a_b_c_A": [5.21, 4.984, 5.044]}, "LDA": {"a_b_c_A": [5.17, 4.943, 5.0]}, "gap_eV": {"r²SCAN+rVV10": 4.02, "r²SCAN": 4.02, "PBEsol": 3.53, "LDA": 3.51, "HSE06": 5.05}, "last_filled_and_first_empty_levels'_shifts_from_the_polar_phase_eV": {"HSE06": [-0.12, -0.1]}, "lowest_sites_found": [{"what": "N", "bonded_sites": ["Hf", "Hf", "Hf", "Ta"], "nearest_dopant_A": 2.2}, {"what": "N", "bonded_sites": ["Hf", "Hf", "Hf", "Ta"], "nearest_dopant_A": 2.2}]}, "tetragonal (P4₂/nmc)": {"search": "PET-MAD relaxed 203 starts, of which 184 kept this phase, and r²SCAN+rVV10 refined 18.", "r²SCAN+rVV10": {"a_b_c_A": [5.205, 5.069, 5.048], "volume_per_cation_site_A3": 33.3, "by_element": {"Ta": {"coordination": 5.0, "bond_A": 1.976, "bader_charge_e": 2.93}, "Hf": {"coordination": 6.5, "bond_A": 2.129, "bader_charge_e": 2.73}, "O": {"coordination": 3.2, "bond_A": 2.121, "bader_charge_e": -1.36}, "N": {"coordination": 3.0, "bond_A": 2.059, "bader_charge_e": -1.67}}, "rms_shift_from_the_pure_phase_A": 0.25, "share_of_Hf_and_Zr_with_eight_bonds_of_those_that_vacancies_allow": 0.63}, "r²SCAN": {"a_b_c_A": [5.24, 5.091, 5.063]}, "PBEsol": {"a_b_c_A": [5.201, 5.078, 5.047]}, "LDA": {"a_b_c_A": [5.127, 5.027, 5.003]}, "gap_eV": {"r²SCAN+rVV10": 4.33, "r²SCAN": 4.41, "PBEsol": 3.84, "LDA": 3.76, "HSE06": 5.37}, "last_filled_and_first_empty_levels'_shifts_from_the_polar_phase_eV": {"HSE06": [-0.17, 0.17]}, "lowest_sites_found": [{"what": "N", "bonded_sites": ["Hf", "Hf", "Hf", "Ta"], "nearest_dopant_A": 2.1}, {"what": "N", "bonded_sites": ["Hf", "Hf", "Hf", "Ta"], "nearest_dopant_A": 2.1}]}, "non-polar orthorhombic (Pbcn)": {"search": "PET-MAD relaxed 171 starts, of which 171 kept this phase, and r²SCAN+rVV10 refined 10.", "r²SCAN+rVV10": {"a_b_c_A": [5.714, 4.893, 5.194], "volume_per_cation_site_A3": 36.31, "by_element": {"Ta": {"coordination": 5.4, "bond_A": 1.993, "bader_charge_e": 2.92}, "Hf": {"coordination": 5.8, "bond_A": 2.082, "bader_charge_e": 2.74}, "O": {"coordination": 2.9, "bond_A": 2.079, "bader_charge_e": -1.37}, "N": {"coordination": 2.5, "bond_A": 1.993, "bader_charge_e": -1.63}}}, "r²SCAN": {"a_b_c_A": [5.739, 4.898, 5.212]}, "PBEsol": {"a_b_c_A": [5.715, 4.897, 5.19]}, "LDA": {"a_b_c_A": [5.646, 4.875, 5.139]}, "gap_eV": {"r²SCAN+rVV10": 4.2, "r²SCAN": 4.18, "PBEsol": 3.72, "LDA": 3.74, "HSE06": 5.2}, "last_filled_and_first_empty_levels'_shifts_from_the_polar_phase_eV": {"HSE06": [0.01, 0.18]}, "lowest_sites_found": [{"what": "N", "bonded_sites": ["Hf", "Hf", "Ta"], "nearest_dopant_A": 2.0}, {"what": "N", "bonded_sites": ["Hf", "Hf", "Ta"], "nearest_dopant_A": 2.0}]}}, "r²SCAN+rVV10_structure_of_the_polar_phase": {"cell_A": [[10.458, 0.0, 0.0], [0.0, 10.017, 0.0], [0.0, 0.0, 10.084]], "fractional_positions": {"Ta": "0.0107 0.0147 0.0028; 0.2392 0.5140 0.2534", "Hf": "0.0162 0.0083 0.4998; 0.9837 0.2390 0.2488; 0.9827 0.2418 0.7472; 0.0170 0.5066 0.0020; 0.0146 0.5070 0.4989; 0.9833 0.7421 0.2508; 0.9843 0.7407 0.7493; 0.2349 0.0072 0.2496; 0.2333 0.0065 0.7513; 0.2661 0.2425 0.0003; 0.2664 0.2404 0.5000; 0.2339 0.5093 0.7494; 0.2667 0.7433 0.9984; 0.2671 0.7378 0.4976; 0.5161 0.0096 0.0023; 0.5163 0.0084 0.4994; 0.4858 0.2427 0.2525; 0.4835 0.2415 0.7496; 0.5176 0.5083 0.9986; 0.5145 0.5102 0.4980; 0.4820 0.7377 0.2506; 0.4836 0.7410 0.7493; 0.7354 0.0100 0.2479; 0.7323 0.0085 0.7486; 0.7691 0.2377 0.0007; 0.7655 0.2411 0.4992; 0.7341 0.5089 0.2499; 0.7335 0.5090 0.7516; 0.7650 0.7430 0.0022; 0.7655 0.7413 0.5000", "O": "0.1357 0.1419 0.1240; 0.1173 0.1431 0.3749; 0.1331 0.1446 0.6268; 0.1105 0.1431 0.8798; 0.0682 0.4106 0.1809; 0.1841 0.4087 0.4235; 0.0674 0.4098 0.6778; 0.1836 0.4098 0.9288; 0.1405 0.6410 0.1298; 0.1152 0.6399 0.3730; 0.1319 0.6451 0.6248; 0.1159 0.6466 0.8779; 0.0662 0.9081 0.1721; 0.1814 0.9065 0.4254; 0.0658 0.9104 0.6805; 0.1825 0.9139 0.9337; 0.3837 0.1113 0.1263; 0.3663 0.1039 0.3748; 0.3824 0.1038 0.6256; 0.3642 0.1068 0.8760; 0.3134 0.3483 0.1861; 0.4362 0.3343 0.4367; 0.3153 0.3394 0.6814; 0.4337 0.3389 0.9332; 0.3808 0.6028 0.1214; 0.3828 0.6047 0.6260; 0.3668 0.6056 0.8741; 0.3182 0.8413 0.1772; 0.4336 0.8396 0.4311; 0.3153 0.8388 0.6818; 0.4336 0.8408 0.9300; 0.6321 0.1480 0.1254; 0.6175 0.1450 0.3743; 0.6320 0.1462 0.6249; 0.6170 0.1447 0.8750; 0.5647 0.4124 0.1822; 0.6831 0.4107 0.4296; 0.5654 0.4120 0.6843; 0.6853 0.4120 0.9331; 0.6328 0.6449 0.1243; 0.6189 0.6472 0.3750; 0.6327 0.6450 0.6250; 0.6169 0.6468 0.8753; 0.5658 0.9119 0.1815; 0.6854 0.9124 0.4345; 0.5656 0.9110 0.6811; 0.6844 0.9119 0.9320; 0.8669 0.1044 0.3762; 0.8821 0.1046 0.6239; 0.8695 0.1029 0.8712; 0.8172 0.3409 0.1805; 0.9335 0.3379 0.4319; 0.8155 0.3393 0.6807; 0.9331 0.3423 0.9266; 0.8859 0.6064 0.1252; 0.8668 0.6039 0.3755; 0.8834 0.6042 0.6256; 0.8668 0.6113 0.8763; 0.8137 0.8348 0.1865; 0.9349 0.8379 0.4315; 0.8164 0.8384 0.6837; 0.9363 0.8497 0.9362", "N": "0.3632 0.5993 0.3703; 0.8879 0.1001 0.1206"}}, "notes_on_the_results": {"doubts": ["The cell that is listed as tetragonal is so only on average. It has distorted with the cell's own period, and only 63% of the Hf and Zr that could have eight bonds keep them. An undistorted tetragonal phase would lie higher."]}, "run_times": ["one phase's search with PET-MAD, and its r²SCAN+rVV10 relaxations in our DFT code, 20 runs (96 atoms): 542 to 3,732 s each on 8 vCPUs (AMD EPYC, Intel Xeon).", "tighter r²SCAN+rVV10 relaxations of the phases in our DFT code, 15 runs (96 atoms): 63 to 255 s each on 8 vCPUs (AMD EPYC, Intel Xeon).", "r²SCAN+rVV10 single points in our DFT code, with a search for lower electronic states and Bader charges (96 atoms): 1,701 s on 8 vCPUs (Intel Xeon).", "the phases, bands and saddle relaxed again in r²SCAN, in our DFT code, with steps from PET-MAD (96 atoms): 1,684 s on 8 vCPUs (Intel Xeon).", "tighter r²SCAN relaxations of the phases in our DFT code (96 atoms): 290 s on 8 vCPUs (Intel Xeon).", "r²SCAN single points in our DFT code, with a search for lower electronic states (96 atoms): 2,974 s on 8 vCPUs (Intel Xeon).", "the phases, bands and saddle relaxed again in PBEsol, in our DFT code, with steps from PET-MAD (96 atoms): 2,649 s on 8 vCPUs (Intel Xeon).", "tighter PBEsol relaxations of the phases in our DFT code (96 atoms): 561 s on 8 vCPUs (Intel Xeon).", "PBEsol single points in our DFT code, with a search for lower electronic states (96 atoms): 606 s on 8 vCPUs (Intel Xeon).", "the phases, bands and saddle relaxed again in LDA, in our DFT code, with steps from PET-MAD (96 atoms): 1,721 s on 8 vCPUs (AMD EPYC).", "tighter LDA relaxations of the phases in our DFT code (96 atoms): 228 s on 8 vCPUs (Intel Xeon).", "LDA single points in our DFT code, with a search for lower electronic states (96 atoms): 344 s on 8 vCPUs (Intel Xeon).", "HSE06 single points in our DFT code, with a search for lower electronic states (96 atoms): 3,199 s on 16 vCPUs (AMD EPYC).", "r²SCAN+rVV10 single points in our DFT code, with a search for lower electronic states, 2 runs (96 atoms): 262 to 333 s each on 8 vCPUs (Intel Xeon).", "HSE06 single points in our DFT code, with a search for lower electronic states (96 atoms): 88 s on one H100."]}